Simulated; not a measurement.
{"formula": "Li2O2", "space_group": "Pnma", "property": "orbital make-up of the electronic states", "method": {"name": "r²SCAN, with Löwdin's projections of the states", "program": "our DFT code", "known_error": "In our tests on 61 crystals, our DFT code and VASP agreed within 0.05 eV on a centre and 1 point on a share nine times in ten, but another choice of orbitals often changes a share by 10 to 60% of itself, and typically moves a centre by 0.1 eV, or by 0.3 for an early metal's d and 0.7 for a metal's p."}, "notes": ["Our DFT code projects the states on free atoms' orbitals, made orthogonal by Löwdin's method, and our own script averages over energy, so counts and shares are approximate.", "A shell's centre is the mean energy of the middle 80% of its filled states, over all its element's atoms, and its marks are the means around their 10% and 90% points. Its count includes its share of the bonds, so a formally empty shell has one too.", "What a shell has below the lowest energy that is counted, as in the 2s bands of N, O and F, is left out, so its count can be short.", "Energies are from the valence-band top, and states are counted down to −12 eV. A shell may have gaps between its marks, so its centre is a mean and needn't be a level. Weight in a distant band can pull a mark far out, and the centre too.", "The shares of the highest filled and the lowest empty state are means over any states that are degenerate with them. Those within 0.3 eV can differ, since a flatter band nearby can outweigh that state.", "The rest of the states lies in shells that aren't named, such as most elements' outer s, or in no orbital, as between the atoms. Most metals' empty p shells aren't projected on, so their neighbours' counts and shares take in part of that weight.", "The remaining notes are on the crystal's structure and ground state.", "The gap in r²SCAN is typically 20 to 30% too narrow, by our tests."], "caution": "The crystal's structure or ground state is in some doubt; see the notes after the results.", "values": {"filled_shells": {"O 2p": {"electrons_per_atom": 4.7, "centre_eV": -3.63, "lower_mark_eV": -6.2, "upper_mark_eV": -0.7}}, "shares_within_0.3_eV_of_the_valence_band_top_percent": {"O 2p": 99, "the rest": 1}, "shares_within_0.3_eV_of_the_conduction_band_bottom_percent": {"O 2p": 79, "the rest": 21}, "shares_of_the_highest_filled_state_percent": {"O 2p": 100}, "shares_of_the_lowest_empty_state_percent": {"O 2p": 73, "the rest": 27}}, "structure": {"cell": {"a": 5.306, "b": 3.955, "c": 6.134}, "sites": [["Li", "4c", 0.0693, 0.25, 0.1373], ["Li", "4c", 0.0981, 0.25, 0.6104], ["O", "8d", 0.2489, 0.5588, 0.3765]], "relaxed_in": "r²SCAN", "starting_structure": "a calculated one from the Alexandria database"}, "ground_state": {"method": "r²SCAN", "program": "our DFT code", "energy_above_hull_meV_per_atom": 15, "magnetic_order": "none"}, "notes_on_the_results": {"notes": ["The remaining notes are on the crystal's structure and ground state.", "The crystal lies 15 meV per atom above another structure of this formula, one from the Materials Project in space group P6_3/mmc."]}, "run_times": {"this_property": ["Our DFT code, r²SCAN single point with density of states (16 atoms, 140 k-points, 1,386-point k-mesh for the density of states): 7 s on 16 vCPUs (AMD EPYC)."]}}